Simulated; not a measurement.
{"formula": "CrW3(PO4)6", "space_group": "P1", "property": "surface energy and band edges", "of": {"face": "(1 -1 0)", "terminations": ["O, with P at 0.10 Å, O at 0.28 Å and Cr at 0.83 Å beneath it as cut", "O, with O at 0.16 Å, O at 0.39 Å, W at 0.51 Å, 2 O at 0.81 Å, P at 1.24 Å, O at 1.52 Å, PO at 1.63 Å, 2 O at 2.12 Å, WO at 2.51 Å and 2 O at 2.86 Å beneath it as cut"]}, "method": {"name": "r²SCAN+U (U = 1 eV on Cr and 3 eV on W) on a slab", "program": "dft"}, "notes": ["The cut parts a slightly buckled plane of atoms, and a face that ends in the whole plane can have very different values.", "The cut breaks 3.0 Cr–O (1.96 to 1.98 Å), 3.0 P–O (1.55 Å) and 3.0 W–O (1.93 to 1.96 Å) bonds per nm², for the two new faces together.", "The slab's two sides differ, so its energy and stress are their means, and any pair of numbers is in the order of the terminations.", "With a U, the d or f electrons at a face may have several states, and no other was sought.", "The slab is bare and stoichiometric. A learned potential (PET-OMat) chose its cut.", "The values leave out spin–orbit coupling.", "The remaining notes are on the crystal's structure and ground state.", "The gap in r²SCAN+U may be too narrow, but a U on Mo or W can also open a gap in a crystal that is really a metal.", "The magnetic orders were compared without spin–orbit coupling, which is strong on W, and can change which is lowest.", "r²SCAN+U can choose the wrong magnetic order, or give one to a crystal that really has none.", "With a U, an order of the d orbitals can distort a crystal far more than it really does."], "caution": "Some of these results are doubtful; see the notes after them.", "values": {"mean_surface_energy_J_per_m2": null, "ionisation_energy_eV": null, "electron_affinity_eV": null}, "structure": {"cell": {"a": 8.52, "b": 8.533, "c": 8.801, "alpha": 118.65, "beta": 90.06, "gamma": 119.77}, "sites": [["Cr", "1a", 0, 0, 0], ["W", "1a", 0.2103, 0.4232, 0.6429], ["W", "1a", 0.5, 0.9943, 0.4913], ["W", "1a", 0.7097, 0.4153, 0.1318], ["P", "1a", 0.1105, 0.4858, 0.3058], ["P", "1a", 0.3132, 0.2016, 0.8145], ["P", "1a", 0.3817, 0.2027, 0.3092], ["P", "1a", 0.6095, 0.9272, 0.8234], ["P", "1a", 0.8245, 0.9279, 0.3133], ["P", "1a", 0.8854, 0.4957, 0.8136], ["O", "1a", 0.0776, 0.5221, 0.7887], ["O", "1a", 0.1158, 0.3121, 0.1468], ["O", "1a", 0.139, 0.4957, 0.482], ["O", "1a", 0.1559, 0.0403, 0.8404], ["O", "1a", 0.2063, 0.0401, 0.148], ["O", "1a", 0.2618, 0.7043, 0.3382], ["O", "1a", 0.2823, 0.3613, 0.8091], ["O", "1a", 0.3454, 0.3297, 0.486], ["O", "1a", 0.3513, 0.0865, 0.6384], ["O", "1a", 0.4457, 0.0781, 0.3436], ["O", "1a", 0.4509, 0.7095, 0.7894], ["O", "1a", 0.5037, 0.3524, 0.9763], ["O", "1a", 0.5515, 0.3752, 0.2939], ["O", "1a", 0.5572, 0.9273, 0.6521], ["O", "1a", 0.5962, 0.0983, 0.9869], ["O", "1a", 0.6295, 0.8829, 0.3362], ["O", "1a", 0.7349, 0.2897, 0.6324], ["O", "1a", 0.7999, 0.9624, 0.845], ["O", "1a", 0.82, 0.7292, 0.2729], ["O", "1a", 0.8491, 0.9675, 0.1635], ["O", "1a", 0.8594, 0.4508, 0.9636], ["O", "1a", 0.8855, 0.6847, 0.8494], ["O", "1a", 0.9148, 0.4582, 0.2689], ["O", "1a", 0.9809, 0.1212, 0.4985]], "relaxed_in": "r²SCAN+U (U = 1 eV on Cr and 3 eV on W)", "starting_structure": "a calculated one from the Materials Project", "slab": {"atoms": 136, "thickness_A": 28.0, "surface_cell": {"a": 8.56, "b": 8.86, "gamma": 60.7}}}, "ground_state": {"method": "r²SCAN+U", "program": "dft", "energy_above_hull_meV_per_atom": 4, "magnetic_order": "ferrimagnetic", "kind_of_order_is_decided_in_this_method": false}, "notes_on_the_results": {"notes": ["Those differ slightly, which adds to the error of any difference between the runs, and can by itself fail a check.", "As cut, the slab has an electric field inside, from a polar cut or from charge that passes between its sides, and it wasn't relaxed. Another termination of this face needn't have one. Such a field tilts a slab's levels, and makes its energy depend on its thickness. So its figures are unreliable, and none is given as a value.", "The remaining notes are on the crystal's structure and ground state.", "The crystal's relaxation began in space group R3 with 34 atoms in the primitive cell, and didn't keep that symmetry.", "The magnetic order is undecided, since the lowest states are too close to rank with confidence."], "on_the_method": {"known_error": "None applies, since it gives no value."}}, "run_times": {"this_property": ["The learned potential PET-OMat, first guess at the structure, which DFT may not use (68 atoms): 19 s on 4 vCPUs (Intel Xeon).", "The learned potential PET-OMat, screening and relaxations of candidate slabs, 9 runs: from 11 s (at most 96 atoms) to 17 min (at most 200 atoms, 6 faces) on 16 vCPUs (AMD EPYC), summing to 52 min.", "r²SCAN+U single point, 17 runs (spin-polarised): from 49 s (68 atoms, 18 k-points) to 39 min (204 atoms, 6 k-points, cell with vacuum) on 16 vCPUs (Intel Xeon), summing to 3.9 h.", "r²SCAN+U single point, 11 runs (spin-polarised): from 4.0 min (68 atoms, 252 k-points) to 1.7 h (204 atoms, 28 k-points, cell with vacuum) on 32 vCPUs, summing to 7.5 h.", "r²SCAN+U relaxation in a fixed cell, 6 runs (spin-polarised): from 4.9 min (68 atoms, 24 k-points, 8 steps) to 15 min (68 atoms, 25 k-points, cell with vacuum, 7 steps) on 16 vCPUs (Intel Xeon), summing to 60 min.", "r²SCAN+U relaxation in a fixed cell, 2 runs (spin-polarised): 23 min (68 atoms, 245 k-points, 10 steps) and 54 min (136 atoms, 25 k-points, cell with vacuum, 17 steps) on 32 vCPUs (Intel Xeon).", "r²SCAN+U single point, out of memory (204 atoms, 28 k-points, spin-polarised, cell with vacuum): 1.8 min on 32 vCPUs (Intel Xeon).", "r²SCAN+U single point (136 atoms, 9 k-points, spin-polarised, cell with vacuum): 59 min on 32 vCPUs (Intel Xeon).", "r²SCAN+U single point with band energies (136 atoms, 49 k-points, bands at 20 k-points, spin-polarised, cell with vacuum): 18 min on 32 vCPUs (Intel Xeon).", "r²SCAN+U single point with band energies (34 atoms, 3×3×3 k-mesh, bands at 1 k-point, spin-polarised): 43 s on 16 vCPUs (Intel Xeon).", "HSE06 single point with band energies, 2 runs (34 atoms, 3×3×3 k-mesh, bands at 2 k-points, spin-polarised): 2.2 to 3.3 min each on 32 vCPUs (Intel Xeon).", "PBEsol+U single point, 2 runs (34 atoms, 8 k-points, spin-polarised): 26 to 28 s each on 4 vCPUs (Intel Xeon 6975P-C).", "PBEsol+U search for the lowest filling of the orbitals (34 atoms, 8 k-points, spin-polarised, light settings): 34 s on 16 vCPUs (AMD EPYC).", "HSE06 single point, unfinished (68 atoms, 9 k-points, spin-polarised, cell with vacuum): 20 h on 16 vCPUs (Intel Xeon).", "Together these used 737 vCPU-hours.", "These runs were for 8 cuts of its faces together."]}}